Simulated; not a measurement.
{"material": "amorphous SiO₂/largely crystalline HfO₂ with an oxide layer of 75% Ba and 25% Eu", "family": "dipole layers between amorphous silica and largely crystalline hafnia", "design": {"dopant": "Eu", "codopant": "Ba", "share": 75}, "added_cations_1e14_per_cm2": {"Ba": 5.44, "Eu": 1.81}, "method": "Learned potentials made this structure. NEP89 quenched the two films, and PET-MAD relaxed them, and then, with every mass set to 25 u, melted the middle of the stack at 5000 K, held it at 3200 K for 4.5 ps, cooled it to 1400 K in 9 ps and then to 100 K, and relaxed it. r²SCAN in VASP at 420 eV (PAW, Γ point, dipole correction) then relaxed it for up to 12 steps, towards 0.12 eV/Å. Atoms tagged 0 stayed where the potentials put them, and those tagged 2 moved as one body. A threshold shift is the vacuum step of a blank, which is the same stack with a layer of HfO₂, less this stack's. The learned potential is poor for open 4f shells, so it melted Y in place of Eu, and only the DFT relaxation tells the two apart. There Eu is trivalent, with its 4f electrons held in the core, so their levels are left out of the gap. Our DFT code has no PAW file of Eu, Gd or Yb with 4f in the core, so VASP calculated these cells. The undoped ones are our DFT code's.", "check_against_measurements": "This method missed its check: for six elements, differences between mean shifts were 0.32 V off, where 0.25 was allowed and predicting no change gives 0.44. That supports a large change's direction, and not its size. The other quantities are unchecked. No measured shift was compared for Ba. No measured shift was compared for Eu.", "limits": "There is no silicon channel, gate metal or fixed charge, and the layer was put at the interface by hand. The potentials have no explicit long-range electrostatics. PET-MAD's energies favour large dipoles more than r²SCAN's do, so it probably exaggerates differences between layers. The slab's free faces can set its gap. The melt's height is fixed by an assumed volume for each oxide, which the added thickness mostly repeats.", "note": "This is one small glass. Its step scatters from glass to glass by 0.6 to 1.2 V, depending on the layer, so only the mean of many is a prediction. A state's shares are of its weight inside VASP's PAW spheres, and another division would give other shares.", "zero_of_the_shifts": "The blank only adds HfO₂ to HfO₂, which should shift nothing, yet its vacuum step lies 0.26 ± 0.05 V from that of the stack with no layer, for an unknown cause. So the zero of these shifts is unsure by about that much, and those from the blank were mostly more negative than the measured ones.", "threshold_shift_of_all_cells_V": {"mean": -1.198, "standard_error": 0.086, "cells": 127, "mean_from_the_stack_with_no_layer": -0.934}, "r2SCAN": {"vacuum_step_hafnia_less_silica_eV": 0.104, "slab_gap_eV": 3.397, "highest_filled_state_shares": {"Si": 0.0, "O": 0.9, "Hf": 0.03, "Ba": 0.05, "Eu": 0.02}, "lowest_empty_state_shares": {"Si": 0.37, "O": 0.61, "Hf": 0.0, "Ba": 0.01, "Eu": 0.01}, "threshold_shift_V": -1.5, "largest_force_left_eV_per_angstrom": 0.46, "dopants": {"Ba": {"effective_coordination_number": 5.03, "oxygen_bond_angstrom": 2.663, "share_of_its_oxygens_on_Si": 0.46, "share_of_its_oxygens_on_Hf": 0.5}, "Eu": {"effective_coordination_number": 5.21, "oxygen_bond_angstrom": 2.323, "share_of_its_oxygens_on_Si": 0.3, "share_of_its_oxygens_on_Hf": 0.6}}, "Si_O_Si_bridges": 45, "oxygens_on_one_Si": 6, "O_O_bonds": 0}, "structure_from_the_learned_potentials": {"cell_angstrom": [10.5, 10.5, 29.0], "elements": "Si O O Si O O O O O O O O O O Si O O O O Si O Si O Si O O O Si O O Si O Si Si O O O O O Si O O Si Si Si Si Si O O O O O O Si Si O O O Si Si Si Si O O O O O O Si Si O O O O Hf O O Hf Hf O O Hf O O O O O Hf Hf O O Hf Hf O O Hf O O O O O Hf O O O Hf Hf Hf O O Hf O O O Hf O O O O O O O O Hf O Hf Hf Hf Hf O O O O O O O O Hf Hf Hf Hf O O O Ba O O Ba Eu Ba O O O Eu O Ba Ba O O Ba O", "tags": "10011111001101001000000010101101100110010001010000011001001111001111100122122122222111111222112121112121222112121222112211221121211122121222111111111111111111111", "positions_angstrom": [[5.72, 4.682, 9.511], [6.033, 1.217, 6.083], [3.886, 8.082, 8.399], [3.343, 3.204, 10.93], [8.928, 9.488, 12.76], [1.787, 6.188, 11.447], [8.104, 0.939, 10.046], [6.563, 3.284, 9.523], [4.447, 2.524, 7.81], [1.002, 2.716, 5.047], [3.84, 2.57, 12.297], [8.016, 2.864, 11.676], [8.086, 0.843, 7.769], [1.581, 7.969, 9.569], [3.244, 1.565, 8.34], [6.092, 9.52, 7.616], [9.995, 4.9, 11.807], [9.304, 9.105, 7.818], [6.905, 5.936, 5.812], [1.547, 9.244, 5.65], [5.449, 5.414, 8.062], [9.769, 4.477, 8.279], [0.288, 3.91, 7.179], [2.596, 6.413, 5.773], [8.683, 4.025, 13.896], [10.462, 9.365, 5.371], [9.816, 9.798, 10.102], [6.982, 0.121, 6.786], [1.771, 3.705, 11.085], [4.281, 4.334, 10.226], [2.14, 1.703, 5.661], [5.814, 6.673, 20.327], [7.154, 6.853, 11.421], [4.805, 9.402, 8.586], [7.857, 9.764, 5.717], [9.084, 3.278, 9.149], [3.269, 8.417, 11.649], [8.753, 5.523, 7.589], [1.642, 5.239, 5.175], [4.872, 9.004, 11.641], [5.622, 3.816, 5.911], [9.032, 7.354, 5.754], [8.516, 5.862, 6.025], [8.511, 2.487, 13.207], [4.952, 2.414, 6.259], [9.48, 8.86, 11.44], [9.152, 8.893, 6.183], [4.192, 6.049, 5.754], [2.104, 0.169, 5.109], [2.278, 7.878, 5.068], [9.487, 4.816, 5.164], [2.992, 1.934, 9.883], [0.589, 8.491, 11.835], [5.515, 5.344, 6.426], [2.284, 7.912, 8.151], [5.232, 9.521, 10.139], [2.138, 6.531, 7.328], [2.01, 1.713, 7.297], [8.828, 10.38, 8.917], [1.859, 7.76, 11.136], [0.81, 5.0, 10.888], [7.93, 2.572, 10.087], [3.814, 0.082, 8.177], [1.738, 9.137, 7.254], [0.259, 5.216, 9.382], [7.334, 1.768, 14.073], [6.577, 5.789, 10.351], [5.898, 7.76, 11.93], [9.168, 5.382, 13.112], [0.465, 4.179, 5.589], [3.65, 2.209, 5.312], [4.975, 10.055, 12.816], [7.158, 10.163, 23.887], [1.91, 3.152, 23.904], [7.053, 8.253, 19.824], [1.91, 10.157, 23.892], [4.353, 6.649, 23.953], [2.204, 8.516, 19.686], [5.782, 3.152, 22.413], [9.597, 3.156, 23.95], [7.157, 3.16, 23.881], [0.537, 10.158, 22.421], [9.599, 6.659, 23.944], [3.52, 1.362, 17.855], [5.65, 4.918, 18.141], [3.43, 8.562, 17.71], [3.14, 3.303, 19.403], [3.941, 3.328, 17.309], [6.74, 4.878, 19.824], [1.91, 6.659, 23.903], [4.353, 3.147, 23.948], [0.539, 3.158, 22.43], [2.029, 5.018, 19.665], [0.756, 3.11, 20.292], [9.922, 4.907, 22.135], [4.769, 10.219, 17.981], [1.946, 8.405, 21.941], [0.833, 10.174, 20.221], [9.328, 6.632, 16.773], [0.768, 8.441, 18.188], [7.194, 8.406, 21.936], [9.856, 6.877, 18.625], [9.921, 8.408, 22.129], [3.201, 6.752, 19.745], [1.949, 4.91, 21.948], [8.452, 8.407, 23.518], [3.202, 1.4, 23.526], [7.121, 1.556, 19.873], [3.0, 5.274, 17.737], [7.196, 4.915, 21.932], [2.26, 1.456, 19.676], [4.353, 10.15, 23.951], [9.215, 10.412, 16.612], [9.599, 10.157, 23.944], [8.449, 1.407, 23.515], [7.193, 1.408, 21.929], [8.136, 6.335, 19.458], [8.974, 1.125, 19.299], [9.921, 1.41, 22.131], [4.666, 1.4, 22.129], [3.396, 10.194, 19.755], [0.334, 4.896, 18.396], [4.671, 4.903, 22.138], [3.202, 8.399, 23.526], [8.192, 3.492, 19.532], [4.505, 6.754, 17.943], [8.449, 4.907, 23.518], [10.08, 10.17, 18.435], [5.784, 10.153, 22.418], [0.807, 1.433, 18.201], [5.848, 3.09, 20.351], [0.705, 6.703, 20.269], [1.946, 1.412, 21.941], [4.67, 8.401, 22.135], [8.846, 8.734, 19.113], [7.159, 6.658, 23.897], [6.257, 10.15, 20.268], [0.54, 6.658, 22.426], [5.788, 6.653, 22.423], [3.205, 4.9, 23.531], [9.892, 3.006, 18.657], [9.982, 6.366, 14.037], [2.706, 0.498, 14.226], [5.953, 8.382, 18.195], [7.065, 5.026, 15.922], [4.958, 6.676, 16.044], [8.45, 7.691, 10.847], [3.814, 8.647, 14.873], [7.414, 1.418, 16.275], [8.539, 8.423, 14.982], [6.309, 1.136, 18.134], [9.973, 1.844, 13.294], [9.006, 2.911, 16.841], [4.629, 1.454, 14.124], [7.709, 6.093, 12.752], [1.078, 5.393, 15.88], [1.372, 0.798, 12.046], [5.458, 2.879, 15.99], [5.299, 10.41, 15.985], [0.844, 1.506, 15.563], [2.585, 3.298, 15.93]]}, "structure_after_r2SCAN": {"cell_angstrom": [10.5, 10.5, 29.0], "elements": "Si O O Si O O O O O O O O O O Si O O O O Si O Si O Si O O O Si O O Si O Si Si O O O O O Si O O Si Si Si Si Si O O O O O O Si Si O O O Si Si Si Si O O O O O O Si Si O O O O Hf O O Hf Hf O O Hf O O O O O Hf Hf O O Hf Hf O O Hf O O O O O Hf O O O Hf Hf Hf O O Hf O O O Hf O O O O O O O O Hf O Hf Hf Hf Hf O O O O O O O O Hf Hf Hf Hf O O O Ba O O Ba Eu Ba O O O Eu O Ba Ba O O Ba O", "tags": "10011111001101001000000010101101100110010001010000011001001111001111100122122122222111111222112121112121222112121222112211221121211122121222111111111111111111111", "positions_angstrom": [[5.653, 4.654, 9.506], [6.033, 1.217, 6.083], [3.886, 8.082, 8.399], [3.215, 3.19, 10.91], [8.883, 9.445, 12.765], [1.786, 6.144, 11.38], [8.184, 1.001, 10.038], [6.542, 3.287, 9.457], [4.447, 2.524, 7.81], [1.002, 2.716, 5.047], [3.593, 2.617, 12.318], [7.91, 2.951, 11.646], [8.086, 0.843, 7.769], [1.503, 7.958, 9.519], [3.244, 1.565, 8.34], [6.092, 9.52, 7.616], [9.92, 4.948, 11.784], [9.304, 9.105, 7.818], [6.905, 5.936, 5.812], [1.547, 9.244, 5.65], [5.449, 5.414, 8.062], [9.769, 4.477, 8.279], [0.288, 3.91, 7.179], [2.596, 6.413, 5.773], [8.516, 4.146, 13.862], [10.462, 9.365, 5.371], [9.751, 9.748, 10.115], [6.982, 0.121, 6.786], [1.628, 3.681, 10.946], [4.214, 4.281, 10.196], [2.14, 1.703, 5.661], [4.974, 6.269, 20.055], [7.035, 6.884, 11.375], [4.805, 9.402, 8.586], [7.857, 9.764, 5.717], [9.087, 3.293, 9.152], [3.194, 8.356, 11.542], [8.753, 5.523, 7.589], [1.642, 5.239, 5.175], [4.751, 9.016, 11.649], [5.622, 3.816, 5.911], [9.032, 7.354, 5.754], [8.516, 5.862, 6.025], [8.292, 2.604, 13.225], [4.952, 2.414, 6.259], [9.4, 8.8, 11.442], [9.152, 8.893, 6.183], [4.192, 6.049, 5.754], [2.104, 0.169, 5.109], [2.278, 7.878, 5.068], [9.487, 4.816, 5.164], [2.944, 1.91, 9.865], [0.477, 8.357, 11.791], [5.515, 5.344, 6.426], [2.284, 7.912, 8.151], [5.195, 9.53, 10.148], [2.138, 6.531, 7.328], [2.01, 1.713, 7.297], [8.82, 10.376, 8.92], [1.779, 7.724, 11.079], [0.729, 5.02, 10.856], [7.902, 2.617, 10.075], [3.814, 0.082, 8.177], [1.738, 9.137, 7.254], [0.199, 5.286, 9.356], [7.059, 1.977, 14.044], [6.475, 5.774, 10.354], [5.797, 7.771, 11.917], [9.081, 5.463, 13.074], [0.465, 4.179, 5.589], [3.65, 2.209, 5.312], [4.732, 10.015, 12.853], [6.309, 9.768, 23.589], [1.061, 2.757, 23.607], [6.174, 7.849, 19.547], [1.061, 9.762, 23.594], [3.504, 6.254, 23.656], [1.307, 8.089, 19.421], [4.933, 2.757, 22.115], [8.748, 2.761, 23.653], [6.308, 2.764, 23.583], [-0.312, 9.762, 22.123], [8.75, 6.264, 23.646], [2.828, 1.054, 17.812], [4.772, 4.617, 17.878], [2.493, 8.149, 17.473], [2.324, 2.962, 19.261], [3.291, 2.974, 17.224], [5.912, 4.499, 19.516], [1.061, 6.264, 23.605], [3.504, 2.752, 23.65], [-0.31, 2.764, 22.132], [1.187, 4.645, 19.426], [-0.076, 2.757, 20.045], [9.074, 4.512, 21.837], [3.889, 9.782, 17.75], [1.097, 8.01, 21.643], [-0.053, 9.734, 19.992], [8.398, 6.197, 16.508], [-0.138, 8.064, 17.915], [6.345, 8.012, 21.638], [8.988, 6.484, 18.331], [9.072, 8.013, 21.831], [2.351, 6.35, 19.45], [1.1, 4.514, 21.65], [7.603, 8.012, 23.22], [2.353, 1.005, 23.228], [6.234, 1.125, 19.544], [2.153, 4.792, 17.473], [6.347, 4.52, 21.634], [1.496, 1.082, 19.483], [3.504, 9.754, 23.653], [8.538, 10.106, 16.421], [8.75, 9.762, 23.646], [7.6, 1.012, 23.217], [6.344, 1.013, 21.631], [7.302, 5.961, 19.236], [8.14, 0.811, 19.051], [9.072, 1.015, 21.833], [3.817, 1.005, 21.832], [2.489, 9.754, 19.507], [-0.514, 4.55, 18.201], [3.822, 4.508, 21.84], [2.353, 8.004, 23.229], [7.194, 3.086, 18.784], [3.58, 6.393, 17.634], [7.6, 4.512, 23.22], [9.238, 9.784, 18.296], [4.934, 9.758, 22.12], [0.036, 1.034, 18.068], [5.043, 2.697, 20.041], [-0.142, 6.358, 19.987], [1.097, 1.017, 21.643], [3.821, 8.006, 21.838], [7.933, 8.356, 18.769], [6.31, 6.263, 23.599], [5.371, 9.744, 20.0], [-0.309, 6.263, 22.128], [4.939, 6.258, 22.126], [2.356, 4.505, 23.233], [9.135, 2.635, 18.468], [9.932, 6.418, 13.993], [1.975, 0.188, 13.792], [5.039, 7.949, 17.935], [6.175, 4.811, 15.553], [4.034, 6.301, 15.736], [8.33, 7.702, 10.788], [2.846, 8.281, 14.534], [6.976, 1.31, 16.18], [8.043, 8.173, 14.858], [5.597, 0.504, 17.808], [9.731, 1.926, 13.361], [8.787, 2.571, 16.532], [3.823, 1.292, 14.214], [7.632, 6.162, 12.7], [0.269, 4.65, 15.676], [0.872, 0.923, 11.785], [4.916, 2.567, 16.018], [4.052, 10.002, 15.798], [0.302, 0.874, 15.484], [2.216, 2.682, 15.626]]}, "run_times": ["melt and quench of 2 cells with the learned potential PET-MAD, 64 runs (161 atoms): 1,944 to 5,264 s each on 4 vCPUs (AMD EPYC, Intel Xeon).", "r²SCAN relaxation in VASP, 128 runs (161 atoms): 1,142 to 6,429 s each on 16 vCPUs (AMD EPYC, Intel Xeon).", "HSE06 single point in VASP, 4 runs (161 atoms): 1,401 to 2,580 s each on 16 vCPUs (AMD EPYC)."]}